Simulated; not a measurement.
{"formula": "Sc4Ru5In", "space_group": "P4/mmm", "property": "electric field gradients and quadrupole couplings", "method": {"name": "r²SCAN", "program": "dft", "known_error": "In our tests on 74 crystals, 83 quadrupole couplings of various elements lay typically 10% from the measured ones, and within 25% four times in five, though small ones can be far off."}, "notes": ["The gradients are for atoms at rest. Vzz is the tensor's principal value of largest size. A coupling is the size of eQVzz/h, for the isotope's tabulated quadrupole moment Q (Stone, IAEA, INDC(NDS)-0833, 2021). A site's number counts its element's sites in the structure's order.", "Spin–orbit coupling is left out, which can move the gradients at and beside In. In our tests it moved some heavy elements' by next to nothing, and Bi's in Bi₂Se₃ by over half."], "values": {"sites": {"Sc1": {"Vzz_1e21_V_per_m2": 0.1, "asymmetry": 0.0, "isotope": "45Sc", "quadrupole_coupling_size_MHz": 0.514, "highest_NQR_line_MHz": 0.11}, "Sc2": {"Vzz_1e21_V_per_m2": 0.26, "asymmetry": 0.0, "isotope": "45Sc", "quadrupole_coupling_size_MHz": 1.4, "highest_NQR_line_MHz": 0.299}, "Ru1": {"Vzz_1e21_V_per_m2": -0.8, "asymmetry": 0.0, "isotope": "101Ru", "quadrupole_coupling_size_MHz": 8.86, "highest_NQR_line_MHz": 2.66}, "Ru2": {"Vzz_1e21_V_per_m2": -1.09, "asymmetry": 0.0, "isotope": "101Ru", "quadrupole_coupling_size_MHz": 12.1, "highest_NQR_line_MHz": 3.63}, "Ru3": {"Vzz_1e21_V_per_m2": 1.75, "asymmetry": 0.0, "isotope": "101Ru", "quadrupole_coupling_size_MHz": 19.4, "highest_NQR_line_MHz": 5.83}, "In": {"Vzz_1e21_V_per_m2": -3.52, "asymmetry": 0.0, "Vzz_axis": "along c", "isotope": "115In", "quadrupole_coupling_size_MHz": 65.6, "highest_NQR_line_MHz": 10.9}}}, "structure": {"cell": {"a": 3.206, "c": 15.887}, "sites": [["Sc", "2g", 0, 0, 0.1002], ["Sc", "2g", 0, 0, 0.3011], ["Ru", "1c", 0.5, 0.5, 0], ["Ru", "2h", 0.5, 0.5, 0.2002], ["Ru", "2h", 0.5, 0.5, 0.3995], ["In", "1b", 0, 0, 0.5]], "relaxed_in": "r²SCAN", "starting_structure": "a calculated one from the Alexandria database"}, "ground_state": {"method": "r²SCAN", "program": "dft", "energy_above_hull_meV_per_atom": 56, "magnetic_order": "none"}, "notes_on_the_results": {"notes": ["By Löwdin's projections, In's p orbital along the axis of Vzz holds 0.79 electrons, and the two across it 0.71 each on average. These counts move charge from anions to cations, so they compare only between sites with like neighbours, and to about 0.03 electron. In our tests an imbalance of under 0.2 electron followed the gradient poorly.", "At Sc1, Sc2, Ru1, Ru2 and Ru3, a coarser mesh of k-points may change the gradient by up to a quarter, or by 0.04 × 10²¹ V/m² where it is small."]}, "run_times": {"this_property": ["r²SCAN single point with electric field gradients (10 atoms, 2,592 k-points): 15 s on 16 vCPUs (AMD EPYC).", "r²SCAN single point with electric field gradients (10 atoms, 1,176 k-points): 22 s on 4 vCPUs (AMD EPYC).", "r²SCAN single point (10 atoms, 512 k-points): 21 s on 4 vCPUs (AMD EPYC).", "Together these used 6.9 vCPU-minutes."]}}